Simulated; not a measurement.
{"formula": "Ti", "space_group": "P6/mmm", "property": "dilute substitutional solute", "of": {"solute": "Mn"}, "method": {"name": "r²SCAN supercell, relaxed in a fixed cell and corrected for its strain", "program": "dft", "known_error": "In pure non-magnetic metals, plain r²SCAN missed 22 measured heats of solution by 0.13 eV on average and up to 0.5, 32 changes of volume by 0.6 Å³ and up to 3.8, with transition metals' the worst, and 18 bindings with a vacancy by 0.07 eV and up to 0.2, and all three heats at saturation were 0.3 to 0.7 eV too high; no magnet was checked in this functional."}, "notes": ["An element's sites are numbered in the order in which the structure lists them."], "caution": "The crystal's structure or ground state is in some doubt; see the notes after the results.", "structure": {"cell": {"a": 4.604, "c": 2.802}, "sites": [["Ti", "1a", 0, 0, 0], ["Ti", "2d", "1/3", "2/3", 0.5]], "relaxed_in": "r²SCAN", "starting_structure": "a calculated one from the Materials Project"}, "values": {"heat_of_solution_from_its_element_eV": null, "heat_of_solution_at_saturation_eV": null, "change_of_volume_Å3_per_solute_atom": null}, "ground_state": {"method": "r²SCAN", "program": "dft", "energy_above_hull_meV_per_atom": 0, "magnetic_order": "ferrimagnetic", "kind_of_order_is_decided_in_this_method": false}, "notes_on_the_results": {"notes": ["One atom of Mn took the place of one of Ti in a ferrimagnetic supercell of 48 atoms that repeats every 9.7 Å, and the atoms were relaxed in the fixed cell. Each of two unlike sites was calculated.", "With the Mn on Ti2, a check fails. It changes the moments of atoms over 5.3 Å away by up to 0.9 μB, so the supercell has left the crystal's magnetic state. With the Mn on Ti1, a check fails. It changes the moments of atoms over 5.4 Å away by up to 0.9 μB, so the supercell has left the crystal's magnetic state. So the numbers below are only as calculated, and none counts as a value.", "Its heat of solution on Ti2 is 0.08 eV, counted from antiferromagnetic δ-Mn (space group Im-3m, lower in r²SCAN than its usual form). The heat would be 0.12 eV on Ti1. At saturation the heat on Ti2 is 0.33 eV, with a chemical potential, counted from the element at 0 K, of −0.25 eV for Mn, in equilibrium with solid TiMn (structure by analogy). That heat depends on how stable solid TiMn really is, for which only a predicted structure was used. The higher the heat at saturation, the less dissolves.", "With the Mn on Ti2, relaxing moves the nearest atoms: 11 Ti by 0.03 Å inwards on average. The Mn stays on the site, and as nearest neighbours has 11 Ti at 2.63 to 2.98 Å. By the cell's stress and the host's bulk modulus, each atom of Mn would swell the crystal by 0.5 Å³, or 3% of a mean atom's volume. The Mn has a moment of 3.59 μB, against the host's. It changes the crystal's net moment by −7.95 μB.", "No site between the atoms was calculated. Each cell was relaxed again after the Mn had been pushed 0.3 Å off its place, so that no symmetry could hold it. That gained no more than 0.02 eV. A lower form may still have been missed. Zero-point motion and the entropy of vibrations are left out.", "The remaining notes are on the crystal's structure and ground state.", "The magnetic order is undecided, since the lowest states are too close to rank with confidence. DFT often gives a metal weak moments that the real one lacks, so this one's may not be real."]}, "run_times": {"this_property": ["Choice of a supercell: 4 s on 16 vCPUs (AMD EPYC).", "r²SCAN single point (3 atoms, 3,072 k-points, spin-polarised): 35 s on 16 vCPUs (AMD EPYC).", "r²SCAN single point, 8 runs (spin-polarised): from 34 s (3 atoms, 3,072 k-points) to 4.0 min (48 atoms, 192 k-points) on 16 vCPUs (AMD EPYC), summing to 13 min.", "r²SCAN relaxation in a fixed cell, 8 runs (48 atoms, 3×3×3 k-mesh, spin-polarised): from 52 s (4 steps) to 4.2 min (6 steps) on 16 vCPUs (AMD EPYC), summing to 16 min.", "Together these used 7.9 vCPU-hours.", "Its runs, timed or not, include those on the perfect crystal, but not any shared ones behind its elements' energies and its competing phases."]}}